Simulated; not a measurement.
{"formula": "Au8GaGe2", "space_group": "P2/m", "property": "Mössbauer parameters", "of": {"nucleus": "197Au"}, "method": {"name": "r²SCAN", "program": "dft", "known_error": "Those of linear gold(I) were 11 to 38% too small, and those of square-planar gold(III) up to 1.9 mm/s off, most of all where the measured one is near zero."}, "notes": ["Spin–orbit coupling is left out, which can move the gradients at and beside Au. In our tests it moved some heavy elements' by next to nothing, and Bi's in Bi₂Se₃ by over half."], "caution": "Some of these results are doubtful; see the notes after them.", "structure": {"cell": {"a": 6.121, "b": 4.163, "c": 8.261, "beta": 105.61}, "sites": [["Au", "2m", 0.0887, 0, 0.6746], ["Au", "2m", 0.4336, 0, 0.1697], ["Au", "2n", 0.2183, 0.5, 0.3074], ["Au", "2n", 0.2382, 0.5, 0.9381], ["Ga", "1a", 0, 0, 0], ["Ge", "2n", 0.3337, 0.5, 0.626]], "relaxed_in": "r²SCAN", "starting_structure": "a calculated one from the Alexandria database"}, "values": {"sites": {"Au1": {"isomer_shift_mm_per_s": null, "quadrupole_splitting_mm_per_s": 0.72, "Vzz_1e21_V_per_m2": 6.81, "asymmetry": 0.11, "Vzz_axis": "towards a neighbouring Ga"}, "Au2": {"isomer_shift_mm_per_s": null, "quadrupole_splitting_mm_per_s": 0.63, "Vzz_1e21_V_per_m2": 5.9, "asymmetry": 0.05, "Vzz_axis": "at 88° to its shortest bond (to Ga)"}, "Au3": {"isomer_shift_mm_per_s": null, "quadrupole_splitting_mm_per_s": -0.26, "Vzz_1e21_V_per_m2": -2.38, "asymmetry": 0.55, "Vzz_axis": "at 71° to its shortest bond (to Ge)"}, "Au4": {"isomer_shift_mm_per_s": null, "quadrupole_splitting_mm_per_s": 1.04, "Vzz_1e21_V_per_m2": 9.74, "asymmetry": 0.25, "Vzz_axis": "at 51° to its shortest bond (to Ga)"}}}, "ground_state": {"method": "r²SCAN", "program": "dft", "energy_above_hull_meV_per_atom": 68, "magnetic_order": "none"}, "notes_on_the_results": {"notes": ["The parameters are for atoms at rest. Velocities are for the γ ray of 77.3 keV. The splitting has the sign of eQVzz, for the ground level's tabulated quadrupole moment Q of +547 mb (Stone, IAEA, INDC(NDS)-0833, 2021). A site's number counts its element's sites in the structure's order.", "At Au1 the isomer shift comes out as +1.43 mm/s.", "At Au2 the isomer shift comes out as +0.67 mm/s.", "At Au2, a coarser mesh of k-points changes the quadrupole splitting by 0.03 mm/s.", "At Au3 the isomer shift comes out as +1.52 mm/s.", "At Au3, a coarser mesh of k-points changes the quadrupole splitting by 0.01 mm/s.", "At Au4 the isomer shift comes out as +0.65 mm/s.", "By Löwdin's projections in the DFT code, Au1's d orbitals hold 9.66 electrons, and dxy + dx²−y² − (dxz + dyz)/2 − dz² is 0.00, with z along the axis of Vzz; Au2's d orbitals hold 9.70 electrons, and dxy + dx²−y² − (dxz + dyz)/2 − dz² is −0.07, with z along the axis of Vzz; Au4's d orbitals hold 9.69 electrons, and dxy + dx²−y² − (dxz + dyz)/2 − dz² is 0.00, with z along the axis of Vzz. These counts move charge from anions to cations, so they compare only between sites with like neighbours, and to about 0.03 electron. A positive imbalance makes Vzz more positive, but uneven p orbitals, which aren't counted, often outweigh it.", "The isomer shift is against a source in Pt, from the density at the nucleus by a straight line that is fitted to the measured shifts of 12 sites. It misses those by nearly a fifth of their range, so the shift isn't given as a value."]}, "run_times": {"this_property": ["r²SCAN single point with electric field gradients (11 atoms, 880 k-points): 60 s on 16 vCPUs (Intel Xeon).", "r²SCAN single point with electric field gradients on a coarser k-mesh as a check (11 atoms, 420 k-points): 1.8 min on 4 vCPUs (Intel Xeon).", "r²SCAN single point (11 atoms, 420 k-points): 21 s on 16 vCPUs (AMD EPYC).", "Together these used 29 vCPU-minutes."]}}